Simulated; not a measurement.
{"formula": "Ba2IrGa6", "space_group": "P-3m1", "property": "plasma frequency and Fermi velocity", "method": {"name": "r²SCAN", "program": "The DFT code and BoltzTraP2 26.3.1", "known_error": "In our tests on 28 metals, its plasma frequencies missed the measured ones by 13% in the median and were mostly too high, most of all in the magnets Fe and FeSn, at 1.7 and 2.6 times the measured."}, "notes": ["BoltzTraP2 interpolated the bands from 846 irreducible k-points. The sums over the Fermi surface are at 300 K, without spin–orbit coupling. The plasma frequency is Drude's, unscreened. All electrons are taken to have one mean free path λ, which isn't calculated. Correlations that make electrons heavier are left out."], "structure": {"cell": {"a": 6.644, "c": 5.616}, "sites": [["Ba", "2d", "1/3", "2/3", 0.1952], ["Ir", "1a", 0, 0, 0], ["Ga", "6i", 0.1517, 0.8483, 0.6803]], "relaxed_in": "r²SCAN", "starting_structure": "a calculated one from the Alexandria database"}, "values": {"plasma_frequency_eV": 3.29, "rms_fermi_velocity_1e5_m_per_s": 5.16, "resistivity_times_mean_free_path_1e-16_ohm_m2": 24.6, "lowest_plasma_frequency_eV": 3.14, "highest_plasma_frequency_eV": 3.36, "resistivity_times_mean_free_path_along_best_axis_1e-16_ohm_m2": 23.7, "resistivity_times_mean_free_path_along_worst_axis_1e-16_ohm_m2": 26.5}, "ground_state": {"method": "r²SCAN", "program": "dft", "energy_above_hull_meV_per_atom": 110, "magnetic_order": "none"}, "notes_on_the_results": {"notes": ["The plasma frequency is 3.36 eV in the ab plane and 3.14 along c, with a root mean square of 3.29. On their own k-mesh, these sums have 0.37 states per eV and atom at the Fermi level.", "The resistivity times λ is 23.7 × 10⁻¹⁶ Ω m² in the ab plane and 26.5 along c, with a harmonic mean of 24.6."]}, "run_times": {"this_property": ["r²SCAN single point with band energies (9 atoms, 243 k-points, bands at 53 k-points): 31 s on 4 vCPUs (Intel Xeon).", "r²SCAN single point with band energies, 6 runs (9 atoms, 243 k-points): from 7 s (bands at 119 k-points) to 18 s (bands at 846 k-points) on 16 vCPUs (AMD EPYC), summing to 74 s.", "BoltzTraP2, band interpolation and Boltzmann transport, 4 runs (9 atoms, 4 bands): from 3 s (119 irreducible k-points) to 8 s (321 irreducible k-points) on 4 vCPUs (Intel Xeon), summing to 24 s.", "Together these used 23 vCPU-minutes."]}}